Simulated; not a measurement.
{"series": "dissociative adsorption, as the strain changes (reaction: NH₃(g) → NH₂* + H*; crystal: GaN; face: (10-10); cover of the other sites: none; at two bonded surface atoms (bare Ga and bare N))", "what_changes": "the strain", "about": "These values are gathered from the members' own records, and the series may have further members that aren't given here. A pair of members is compared in the methods that have both. The methods disagree on it if two put it in opposite orders, each by more than any stated margin, and it's otherwise too close to tell if one is within that margin. Signs are counted likewise. A percentage is null where the mean size is within the margin. Agreement between methods doesn't show that they're right.", "quantities": [{"quantity": "the barrier from the lowest earlier minimum on the surface to the saddle, in eV", "methods_and_checks": ["Plane-wave PAW DFT on slabs in the DFT code, with no zero-point terms. A learned potential proposed the structures, r²SCAN+rVV10 converged them, and any other method is a single point on those. This sort of step missed our check against measurements. Against 3 measured activation energies of hydrides' and HCl's sticking on Si(001) and Ge(001), with zero-point terms added and the lowest of our mechanisms for each, r²SCAN+rVV10 was off by 0.33 eV on average (98% of their mean size), and too low in each. On the same structures the error was 0.26 eV (77%) in HSE06-D3(BJ), 0.21 eV (62%) in rev-vdW-DF2, 0.19 eV (57%) in RPBE. An apparent activation energy of sticking is only a rough measure of the saddle's energy from the gas. RPBE has no dispersion term, so can put a state that dispersion binds, as it does a large adsorbed molecule, far too high. The methods' agreement is therefore also counted without it."], "members": [{"member": "strained by −3.0% in its plane", "r²SCAN+rVV10": 0.93, "HSE06-D3(BJ)": 0.92, "rev-vdW-DF2": 0.92, "RPBE": 0.88, "ωB97M-V": 1.0}, {"member": "strained by −1.5% in its plane", "note": "Its own record lists a doubt. In its lowest product a fragment is also bonded to a further atom of the surface, and other members may have missed such a form.", "r²SCAN+rVV10": 0.89, "HSE06-D3(BJ)": 0.88, "rev-vdW-DF2": 0.88, "RPBE": 0.85, "ωB97M-V": 0.97}, {"member": "none", "note": "Its own record lists a doubt. In its lowest product a fragment is also bonded to a further atom of the surface, and other members may have missed such a form.", "r²SCAN+rVV10": 0.85, "HSE06-D3(BJ)": 0.84, "rev-vdW-DF2": 0.83, "RPBE": 0.81, "ωB97M-V": 0.93}, {"member": "strained by +1.5% in its plane", "r²SCAN+rVV10": 0.81, "HSE06-D3(BJ)": 0.8, "rev-vdW-DF2": 0.79, "RPBE": 0.77, "ωB97M-V": 0.89}, {"member": "strained by +3.0% in its plane", "r²SCAN+rVV10": 0.77, "HSE06-D3(BJ)": 0.75, "rev-vdW-DF2": 0.75, "RPBE": 0.73, "ωB97M-V": 0.85}], "agreement": {"margin": 0.03, "all methods but RPBE": {"on_each_member's_sign": {"agree": 5, "disagree": 0}, "on_each_pair's_order": {"agree": 9, "disagree": 0, "too_close_to_tell": 1}}, "all methods": {"on_each_member's_sign": {"agree": 5, "disagree": 0}, "on_each_pair's_order": {"agree": 9, "disagree": 0, "too_close_to_tell": 1}}, "HSE06-D3(BJ) against r²SCAN+rVV10": {"on_each_member's_sign": {"agree": 5, "disagree": 0}, "on_each_pair's_order": {"agree": 10, "disagree": 0}, "mean_difference": -0.012, "mean_absolute_difference_as_percent_of_the_mean_size": 1.4, "mean_absolute_difference_in_changes_between_members_as_percent_of_their_mean_size": 5.0}, "rev-vdW-DF2 against r²SCAN+rVV10": {"on_each_member's_sign": {"agree": 5, "disagree": 0}, "on_each_pair's_order": {"agree": 10, "disagree": 0}, "mean_difference": -0.016, "mean_absolute_difference_as_percent_of_the_mean_size": 1.9, "mean_absolute_difference_in_changes_between_members_as_percent_of_their_mean_size": 7.5}, "ωB97M-V against r²SCAN+rVV10": {"on_each_member's_sign": {"agree": 5, "disagree": 0}, "on_each_pair's_order": {"agree": 9, "disagree": 0, "too_close_to_tell": 1}, "mean_difference": 0.078, "mean_absolute_difference_as_percent_of_the_mean_size": 9.2, "mean_absolute_difference_in_changes_between_members_as_percent_of_their_mean_size": 5.0}, "RPBE against r²SCAN+rVV10": {"on_each_member's_sign": {"agree": 5, "disagree": 0}, "on_each_pair's_order": {"agree": 9, "disagree": 0, "too_close_to_tell": 1}, "mean_difference": -0.042, "mean_absolute_difference_as_percent_of_the_mean_size": 4.9, "mean_absolute_difference_in_changes_between_members_as_percent_of_their_mean_size": 5.0}}}, {"quantity": "the largest rise on the whole way from the reactants to the products, any desorption included, in eV", "methods_and_checks": ["Plane-wave PAW DFT on slabs in the DFT code, with no zero-point terms. A learned potential proposed the structures, r²SCAN+rVV10 converged them, and any other method is a single point on those. This sort of step missed our check against measurements. Against 3 measured activation energies of hydrides' and HCl's sticking on Si(001) and Ge(001), with zero-point terms added and the lowest of our mechanisms for each, r²SCAN+rVV10 was off by 0.33 eV on average (98% of their mean size), and too low in each. On the same structures the error was 0.26 eV (77%) in HSE06-D3(BJ), 0.21 eV (62%) in rev-vdW-DF2, 0.19 eV (57%) in RPBE. An apparent activation energy of sticking is only a rough measure of the saddle's energy from the gas. RPBE has no dispersion term, so can put a state that dispersion binds, as it does a large adsorbed molecule, far too high. The methods' agreement is therefore also counted without it."], "members": [{"member": "strained by −3.0% in its plane", "r²SCAN+rVV10": 0.93, "HSE06-D3(BJ)": 0.92, "rev-vdW-DF2": 0.92, "RPBE": 0.88, "ωB97M-V": 1.0}, {"member": "strained by −1.5% in its plane", "note": "Its own record lists a doubt. In its lowest product a fragment is also bonded to a further atom of the surface, and other members may have missed such a form.", "r²SCAN+rVV10": 0.89, "HSE06-D3(BJ)": 0.88, "rev-vdW-DF2": 0.88, "RPBE": 0.85, "ωB97M-V": 0.97}, {"member": "none", "note": "Its own record lists a doubt. In its lowest product a fragment is also bonded to a further atom of the surface, and other members may have missed such a form.", "r²SCAN+rVV10": 0.85, "HSE06-D3(BJ)": 0.84, "rev-vdW-DF2": 0.83, "RPBE": 0.81, "ωB97M-V": 0.93}, {"member": "strained by +1.5% in its plane", "r²SCAN+rVV10": 0.81, "HSE06-D3(BJ)": 0.8, "rev-vdW-DF2": 0.79, "RPBE": 0.77, "ωB97M-V": 0.89}, {"member": "strained by +3.0% in its plane", "r²SCAN+rVV10": 0.77, "HSE06-D3(BJ)": 0.75, "rev-vdW-DF2": 0.75, "RPBE": 0.73, "ωB97M-V": 0.85}], "agreement": {"margin": 0.03, "all methods but RPBE": {"on_each_member's_sign": {"agree": 5, "disagree": 0}, "on_each_pair's_order": {"agree": 9, "disagree": 0, "too_close_to_tell": 1}}, "all methods": {"on_each_member's_sign": {"agree": 5, "disagree": 0}, "on_each_pair's_order": {"agree": 9, "disagree": 0, "too_close_to_tell": 1}}, "HSE06-D3(BJ) against r²SCAN+rVV10": {"on_each_member's_sign": {"agree": 5, "disagree": 0}, "on_each_pair's_order": {"agree": 10, "disagree": 0}, "mean_difference": -0.012, "mean_absolute_difference_as_percent_of_the_mean_size": 1.4, "mean_absolute_difference_in_changes_between_members_as_percent_of_their_mean_size": 5.0}, "rev-vdW-DF2 against r²SCAN+rVV10": {"on_each_member's_sign": {"agree": 5, "disagree": 0}, "on_each_pair's_order": {"agree": 10, "disagree": 0}, "mean_difference": -0.016, "mean_absolute_difference_as_percent_of_the_mean_size": 1.9, "mean_absolute_difference_in_changes_between_members_as_percent_of_their_mean_size": 7.5}, "ωB97M-V against r²SCAN+rVV10": {"on_each_member's_sign": {"agree": 5, "disagree": 0}, "on_each_pair's_order": {"agree": 9, "disagree": 0, "too_close_to_tell": 1}, "mean_difference": 0.078, "mean_absolute_difference_as_percent_of_the_mean_size": 9.2, "mean_absolute_difference_in_changes_between_members_as_percent_of_their_mean_size": 5.0}, "RPBE against r²SCAN+rVV10": {"on_each_member's_sign": {"agree": 5, "disagree": 0}, "on_each_pair's_order": {"agree": 9, "disagree": 0, "too_close_to_tell": 1}, "mean_difference": -0.042, "mean_absolute_difference_as_percent_of_the_mean_size": 4.9, "mean_absolute_difference_in_changes_between_members_as_percent_of_their_mean_size": 5.0}}}, {"quantity": "the saddle's energy from the gas, in eV", "methods_and_checks": ["Plane-wave PAW DFT on slabs in the DFT code, with no zero-point terms. A learned potential proposed the structures, r²SCAN+rVV10 converged them, and any other method is a single point on those. This sort of step missed our check against measurements. Against 3 measured activation energies of hydrides' and HCl's sticking on Si(001) and Ge(001), with zero-point terms added and the lowest of our mechanisms for each, r²SCAN+rVV10 was off by 0.33 eV on average (98% of their mean size), and too low in each. On the same structures the error was 0.26 eV (77%) in HSE06-D3(BJ), 0.21 eV (62%) in rev-vdW-DF2, 0.19 eV (57%) in RPBE. An apparent activation energy of sticking is only a rough measure of the saddle's energy from the gas. RPBE has no dispersion term, so can put a state that dispersion binds, as it does a large adsorbed molecule, far too high. The methods' agreement is therefore also counted without it."], "members": [{"member": "strained by −3.0% in its plane", "r²SCAN+rVV10": -0.83, "HSE06-D3(BJ)": -0.82, "rev-vdW-DF2": -0.69, "RPBE": -0.23, "ωB97M-V": -0.72}, {"member": "strained by −1.5% in its plane", "note": "Its own record lists a doubt. In its lowest product a fragment is also bonded to a further atom of the surface, and other members may have missed such a form.", "r²SCAN+rVV10": -0.82, "HSE06-D3(BJ)": -0.81, "rev-vdW-DF2": -0.68, "RPBE": -0.24, "ωB97M-V": -0.7}, {"member": "none", "note": "Its own record lists a doubt. In its lowest product a fragment is also bonded to a further atom of the surface, and other members may have missed such a form.", "r²SCAN+rVV10": -0.81, "HSE06-D3(BJ)": -0.8, "rev-vdW-DF2": -0.68, "RPBE": -0.24, "ωB97M-V": -0.69}, {"member": "strained by +1.5% in its plane", "r²SCAN+rVV10": -0.81, "HSE06-D3(BJ)": -0.79, "rev-vdW-DF2": -0.67, "RPBE": -0.24, "ωB97M-V": -0.68}, {"member": "strained by +3.0% in its plane", "r²SCAN+rVV10": -0.8, "HSE06-D3(BJ)": -0.79, "rev-vdW-DF2": -0.67, "RPBE": -0.24, "ωB97M-V": -0.67}], "agreement": {"margin": 0.03, "all methods but RPBE": {"on_each_member's_sign": {"agree": 5, "disagree": 0}, "on_each_pair's_order": {"agree": 0, "disagree": 0, "too_close_to_tell": 10}}, "all methods": {"on_each_member's_sign": {"agree": 5, "disagree": 0}, "on_each_pair's_order": {"agree": 0, "disagree": 0, "too_close_to_tell": 10}}, "HSE06-D3(BJ) against r²SCAN+rVV10": {"on_each_member's_sign": {"agree": 5, "disagree": 0}, "on_each_pair's_order": {"agree": 0, "disagree": 0, "too_close_to_tell": 10}, "mean_difference": 0.012, "mean_absolute_difference_as_percent_of_the_mean_size": 1.5, "mean_absolute_difference_in_changes_between_members_as_percent_of_their_mean_size": null}, "rev-vdW-DF2 against r²SCAN+rVV10": {"on_each_member's_sign": {"agree": 5, "disagree": 0}, "on_each_pair's_order": {"agree": 0, "disagree": 0, "too_close_to_tell": 10}, "mean_difference": 0.136, "mean_absolute_difference_as_percent_of_the_mean_size": 16.7, "mean_absolute_difference_in_changes_between_members_as_percent_of_their_mean_size": null}, "ωB97M-V against r²SCAN+rVV10": {"on_each_member's_sign": {"agree": 5, "disagree": 0}, "on_each_pair's_order": {"agree": 0, "disagree": 0, "too_close_to_tell": 10}, "mean_difference": 0.122, "mean_absolute_difference_as_percent_of_the_mean_size": 15.0, "mean_absolute_difference_in_changes_between_members_as_percent_of_their_mean_size": null}, "RPBE against r²SCAN+rVV10": {"on_each_member's_sign": {"agree": 5, "disagree": 0}, "on_each_pair's_order": {"agree": 0, "disagree": 0, "too_close_to_tell": 10}, "mean_difference": 0.576, "mean_absolute_difference_as_percent_of_the_mean_size": 70.8, "mean_absolute_difference_in_changes_between_members_as_percent_of_their_mean_size": null}}}, {"quantity": "the adsorption energy, in eV", "methods_and_checks": ["Plane-wave PAW DFT on slabs in the DFT code, with no zero-point terms. A learned potential proposed the structures, r²SCAN+rVV10 converged them, and any other method is a single point on those. This sort of step missed our check against measurements. Against 3 measured activation energies of hydrides' and HCl's sticking on Si(001) and Ge(001), with zero-point terms added and the lowest of our mechanisms for each, r²SCAN+rVV10 was off by 0.33 eV on average (98% of their mean size), and too low in each. On the same structures the error was 0.26 eV (77%) in HSE06-D3(BJ), 0.21 eV (62%) in rev-vdW-DF2, 0.19 eV (57%) in RPBE. An apparent activation energy of sticking is only a rough measure of the saddle's energy from the gas. RPBE has no dispersion term, so can put a state that dispersion binds, as it does a large adsorbed molecule, far too high. The methods' agreement is therefore also counted without it."], "members": [{"member": "strained by −3.0% in its plane", "r²SCAN+rVV10": -1.76, "HSE06-D3(BJ)": -1.75, "rev-vdW-DF2": -1.6, "RPBE": -1.11, "ωB97M-V": -1.72}, {"member": "strained by −1.5% in its plane", "note": "Its own record lists a doubt. In its lowest product a fragment is also bonded to a further atom of the surface, and other members may have missed such a form.", "r²SCAN+rVV10": -1.71, "HSE06-D3(BJ)": -1.7, "rev-vdW-DF2": -1.56, "RPBE": -1.08, "ωB97M-V": -1.67}, {"member": "none", "note": "Its own record lists a doubt. In its lowest product a fragment is also bonded to a further atom of the surface, and other members may have missed such a form.", "r²SCAN+rVV10": -1.67, "HSE06-D3(BJ)": -1.64, "rev-vdW-DF2": -1.51, "RPBE": -1.04, "ωB97M-V": -1.62}, {"member": "strained by +1.5% in its plane", "r²SCAN+rVV10": -1.62, "HSE06-D3(BJ)": -1.59, "rev-vdW-DF2": -1.46, "RPBE": -1.01, "ωB97M-V": -1.57}, {"member": "strained by +3.0% in its plane", "r²SCAN+rVV10": -1.57, "HSE06-D3(BJ)": -1.54, "rev-vdW-DF2": -1.42, "RPBE": -0.97, "ωB97M-V": -1.52}], "agreement": {"margin": 0.03, "all methods but RPBE": {"on_each_member's_sign": {"agree": 5, "disagree": 0}, "on_each_pair's_order": {"agree": 10, "disagree": 0}}, "all methods": {"on_each_member's_sign": {"agree": 5, "disagree": 0}, "on_each_pair's_order": {"agree": 8, "disagree": 0, "too_close_to_tell": 2}}, "HSE06-D3(BJ) against r²SCAN+rVV10": {"on_each_member's_sign": {"agree": 5, "disagree": 0}, "on_each_pair's_order": {"agree": 10, "disagree": 0}, "mean_difference": 0.022, "mean_absolute_difference_as_percent_of_the_mean_size": 1.3, "mean_absolute_difference_in_changes_between_members_as_percent_of_their_mean_size": 12.8}, "rev-vdW-DF2 against r²SCAN+rVV10": {"on_each_member's_sign": {"agree": 5, "disagree": 0}, "on_each_pair's_order": {"agree": 10, "disagree": 0}, "mean_difference": 0.156, "mean_absolute_difference_as_percent_of_the_mean_size": 9.4, "mean_absolute_difference_in_changes_between_members_as_percent_of_their_mean_size": 6.4}, "ωB97M-V against r²SCAN+rVV10": {"on_each_member's_sign": {"agree": 5, "disagree": 0}, "on_each_pair's_order": {"agree": 10, "disagree": 0}, "mean_difference": 0.046, "mean_absolute_difference_as_percent_of_the_mean_size": 2.8, "mean_absolute_difference_in_changes_between_members_as_percent_of_their_mean_size": 6.4}, "RPBE against r²SCAN+rVV10": {"on_each_member's_sign": {"agree": 5, "disagree": 0}, "on_each_pair's_order": {"agree": 8, "disagree": 0, "too_close_to_tell": 2}, "mean_difference": 0.624, "mean_absolute_difference_as_percent_of_the_mean_size": 37.5, "mean_absolute_difference_in_changes_between_members_as_percent_of_their_mean_size": 25.5}}}, {"quantity": "the reaction energy, in eV", "methods_and_checks": ["Plane-wave PAW DFT on slabs in the DFT code, with no zero-point terms. A learned potential proposed the structures, r²SCAN+rVV10 converged them, and any other method is a single point on those. This sort of step missed our check against measurements. Against 3 measured activation energies of hydrides' and HCl's sticking on Si(001) and Ge(001), with zero-point terms added and the lowest of our mechanisms for each, r²SCAN+rVV10 was off by 0.33 eV on average (98% of their mean size), and too low in each. On the same structures the error was 0.26 eV (77%) in HSE06-D3(BJ), 0.21 eV (62%) in rev-vdW-DF2, 0.19 eV (57%) in RPBE. An apparent activation energy of sticking is only a rough measure of the saddle's energy from the gas. RPBE has no dispersion term, so can put a state that dispersion binds, as it does a large adsorbed molecule, far too high. The methods' agreement is therefore also counted without it."], "members": [{"member": "strained by −3.0% in its plane", "r²SCAN+rVV10": -2.53, "HSE06-D3(BJ)": -2.52, "rev-vdW-DF2": -2.33, "RPBE": -1.84, "ωB97M-V": -2.57}, {"member": "strained by −1.5% in its plane", "note": "Its own record lists a doubt. In its lowest product a fragment is also bonded to a further atom of the surface, and other members may have missed such a form.", "r²SCAN+rVV10": -2.36, "HSE06-D3(BJ)": -2.34, "rev-vdW-DF2": -2.18, "RPBE": -1.7, "ωB97M-V": -2.39}, {"member": "none", "note": "Its own record lists a doubt. In its lowest product a fragment is also bonded to a further atom of the surface, and other members may have missed such a form.", "r²SCAN+rVV10": -2.19, "HSE06-D3(BJ)": -2.16, "rev-vdW-DF2": -2.03, "RPBE": -1.57, "ωB97M-V": -2.2}, {"member": "strained by +1.5% in its plane", "r²SCAN+rVV10": -2.06, "HSE06-D3(BJ)": -2.08, "rev-vdW-DF2": -1.86, "RPBE": -1.47, "ωB97M-V": -2.11}, {"member": "strained by +3.0% in its plane", "r²SCAN+rVV10": -2.02, "HSE06-D3(BJ)": -2.04, "rev-vdW-DF2": -1.82, "RPBE": -1.44, "ωB97M-V": -2.07}], "agreement": {"margin": 0.03, "all methods but RPBE": {"on_each_member's_sign": {"agree": 5, "disagree": 0}, "on_each_pair's_order": {"agree": 10, "disagree": 0}}, "all methods": {"on_each_member's_sign": {"agree": 5, "disagree": 0}, "on_each_pair's_order": {"agree": 9, "disagree": 0, "too_close_to_tell": 1}}, "HSE06-D3(BJ) against r²SCAN+rVV10": {"on_each_member's_sign": {"agree": 5, "disagree": 0}, "on_each_pair's_order": {"agree": 10, "disagree": 0}, "mean_difference": 0.004, "mean_absolute_difference_as_percent_of_the_mean_size": 0.9, "mean_absolute_difference_in_changes_between_members_as_percent_of_their_mean_size": 10.6}, "rev-vdW-DF2 against r²SCAN+rVV10": {"on_each_member's_sign": {"agree": 5, "disagree": 0}, "on_each_pair's_order": {"agree": 10, "disagree": 0}, "mean_difference": 0.188, "mean_absolute_difference_as_percent_of_the_mean_size": 8.4, "mean_absolute_difference_in_changes_between_members_as_percent_of_their_mean_size": 7.6}, "ωB97M-V against r²SCAN+rVV10": {"on_each_member's_sign": {"agree": 5, "disagree": 0}, "on_each_pair's_order": {"agree": 10, "disagree": 0}, "mean_difference": -0.036, "mean_absolute_difference_as_percent_of_the_mean_size": 1.6, "mean_absolute_difference_in_changes_between_members_as_percent_of_their_mean_size": 7.6}, "RPBE against r²SCAN+rVV10": {"on_each_member's_sign": {"agree": 5, "disagree": 0}, "on_each_pair's_order": {"agree": 9, "disagree": 0, "too_close_to_tell": 1}, "mean_difference": 0.628, "mean_absolute_difference_as_percent_of_the_mean_size": 28.1, "mean_absolute_difference_in_changes_between_members_as_percent_of_their_mean_size": 22.0}}}]}